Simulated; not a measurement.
{"formula": "BaHf(BO3)2", "space_group": "R-3c", "property": "refractive index and optical absorption", "method": {"name": "r²SCAN by independent particles, moved to HSE06's gap, without excitons, local fields, phonons or spin–orbit coupling", "program": "dft", "known_error": "In our tests on 54 crystals with direct gaps over 1.2 eV, it missed the refractive index measured below the gap by 3% on average, while Abbe numbers were about a quarter too high, and absorption near the edge was often only half the measured."}, "notes": ["The onsets share the error of HSE06's gap. In our tests on 19 crystals other than halides to which it gave over 6 eV, HSE06 missed the measured gap, mostly an edge of absorption, by 0.65 eV on average, and was usually too narrow.", "The remaining notes are on the crystal's structure and ground state.", "The gap in r²SCAN is typically 20 to 30% too narrow, by our tests."], "structure": {"cell": {"a": 5.155, "c": 33.951}, "sites": [["Ba", "6a", 0, 0, 0.25], ["Hf", "6b", 0, 0, 0], ["B", "12c", 0, 0, 0.1312], ["O", "36f", 0.0334, 0.4594, 0.2971]], "relaxed_in": "r²SCAN", "starting_structure": "a measured one from the Crystallography Open Database"}, "values": {"refractive_index_at_long_wavelengths": 1.76, "electronic_permittivity": 3.08, "refractive_index_at_589_nm": 1.77, "refractive_index_at_589_nm_by_polarisation": {"across c": 1.8, "along c": 1.72}, "birefringence_at_long_wavelengths": 0.073, "birefringence_at_589_nm": 0.077, "abbe_number": 58, "onset_of_direct_absorption_at_1_per_μm_eV": 7.15, "onset_above_band_gap_eV": 0.55, "onset_of_direct_absorption_at_10_per_μm_eV": 7.35, "direct_absorption_at_589_nm_per_μm": 0, "efficiency_of_an_ideal_solar_cell_0.5_μm_thick_by_direct_absorption_percent": 0.0}, "ground_state": {"method": "r²SCAN", "program": "dft", "energy_above_hull_meV_per_atom": 0, "magnetic_order": "none"}, "notes_on_the_results": {"notes": ["Every transition is moved up by 1.19 eV, which makes the least direct gap 6.59 eV, as in HSE06. That is also its band gap.", "The transition across r²SCAN's least direct gap, at Γ, is forbidden or nearly so: its Kane energy 2|p|²/m is under 0.01 eV. The first transition at that point whose mean Kane energy is 1 eV or more lies 0.87 eV higher.", "Direct absorption that is under 1 per μm, but can still matter in a thick piece, begins at the least direct gap of 6.59 eV.", "The polarisations' onsets lie close together: their spread, from where one reaches 1 per μm to where all do, is 0.02 eV.", "Up to 14 eV, the mean ε₂, smoothed, has peaks of 4.6 at 8.5 eV, 3.6 at 11.5 eV and 2.5 at 13.3 eV.", "The remaining notes are on the crystal's structure and ground state.", "The crystal's relaxation began in space group R3c with 20 atoms in the primitive cell, and ended within 0.03 Å of the higher symmetry of space group R-3c."]}, "run_times": {"this_property": ["HSE06 single point with band energies (20 atoms, 25 k-points, bands at 1 k-point): 54 s on 16 vCPUs (AMD EPYC).", "r²SCAN single point with independent-particle optics, 2 runs (20 atoms, 100 k-points): 15 s (1 k-point for the optics, 57 empty bands) and 5.9 min (78 empty bands) on 4 vCPUs (AMD EPYC).", "Together these used 39 vCPU-minutes."]}}